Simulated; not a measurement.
{"formula": "ThCu4Au", "space_group": "F-43m", "property": "Bader charges", "method": {"name": "r²SCAN, with Bader's analysis of the density", "program": "our DFT code", "known_error": "In our tests on over 100 crystals, our DFT code's and VASP's mean charges of an element differed by 0.01 e in the median, and by about 0.3 e at most, in perchlorates, where our DFT code's match a calculation with all the electrons."}, "notes": ["A Bader charge is not an oxidation state: in a salt it's usually smaller, and in an alloy it also counts how the atoms share the space.", "Our own script averages the atoms' charges, and gives any maximum of the density on a bond between two like atoms of a non-metal or metalloid to those atoms.", "Electrons between the atoms, as in an electride, count as an atom's unless the density has a maximum there.", "The values leave out spin–orbit coupling."], "structure": {"cell": {"a": 7.21}, "sites": [["Th", "4a", 0, 0, 0], ["Cu", "16e", 0.6233, 0.6233, 0.6233], ["Au", "4c", 0.25, 0.25, 0.25]], "relaxed_in": "r²SCAN", "starting_structure": "a calculated one from the Alexandria database"}, "values": {"mean_charges_e": {"Th": 1.77, "Cu": -0.22, "Au": -0.91}, "mean_basin_volumes_Å3": {"Th": 19.7, "Cu": 13.1, "Au": 21.6}}, "ground_state": {"method": "r²SCAN", "program": "our DFT code", "energy_above_hull_meV_per_atom": 0, "magnetic_order": "none"}, "run_times": {"this_property": ["Our DFT code, r²SCAN single point with Bader charges (6 atoms, 1,024 k-points): 17 s on 4 vCPUs (Intel Xeon)."]}}